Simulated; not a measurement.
{"property": "XPS core-level shifts at a defect", "host": "hexagonal La₂O₃", "formula": "La2O3", "space_group": "P-3m1", "defect": "Al on a site of La next to N on a site of O", "symbol": "Al_La–N_O(-1)", "charge": -1, "series": ["Core-level shifts of Al in hexagonal La₂O₃", "Core-level shifts of N in hexagonal La₂O₃", "Core-level shifts of the host's atoms around a guest on a site of La next to N on a site of O in hexagonal La₂O₃"], "method": "Every value is calculated by DFT, and not measured, in the plane-wave PAW program VASP 6.6.1. The cell has 120 sites, on a lattice from r²SCAN in our DFT code, with one mean-value k-point, a cutoff of 410 eV and the PAW files Al_GW, La, N and O. The start is the lowest state of this charge in an earlier search of many sites, shapes and spins, in r²SCAN and HSE06. Its relaxation is in the meta-GGA r²SCAN, as a closed shell. That state's bonds, charges and core levels are used to choose at most three atoms, within 5.5 Å of the defect. On that structure, r²SCAN, the screened hybrid HSE06 and the GGA PBEsol give each one's binding energy as the difference of two total energies (ΔSCF), without and with a whole core hole. Its electron leaves the cell, the valence electrons relax, and the atoms and the other core electrons are held. The hole has no spin, and there is no spin–orbit coupling. Such an energy holds a constant of the PAW file, so only its shift is given, from a reference in the same supercell. Our own code aligns each cell with the perfect one by its far atoms' core levels, and takes out the potential of a charged defect's images, as Kumagai and Oba's point charges (Phys. Rev. B 89, 195205) in the crystal's calculated static permittivity. Bader charges are from critic2, with the smooth valence density summed in the whole density's basins, so they can differ from all-electron ones. The warm-ups start from neutral atoms' density, which in a charged cell draws a harmless warning from VASP's mixer (BRMIX).", "definitions": "A positive shift is to a higher binding energy. It's that between two peaks of one sample, with one Fermi level, in the limit of few defects. A defect that moves the Fermi level also moves all the peaks together, which isn't counted. A charged defect's own potential is counted, with no screening by free carriers or by a nearby defect of the other sign. The initial-state part is from the Kohn–Sham core level in the ground state, and the screening part is the rest, which is negative where the electrons screen the hole better than at the reference. The final state is the one that an SCF with a closed shell reached, and there are no satellites, widths or intensities. Few atoms lie beside a dilute defect, so a shift doesn't show that its peak could be seen. A small v is a vacancy.", "lab_check": "This method missed its lab check, whose mark was a mean miss of 25%. On 36 shifts of a host's atom with one or two known bonds changed, r²SCAN's mean miss was 0.63 eV, or 56% of the measured shifts' mean size (59% in HSE06 and 52% in PBEsol). Of the 34 that were measured at 0.3 eV or more, it gave 33 the right sign and 1 almost no shift, but it gave the smaller shift of Si–H in silicon the wrong sign. All are lines of O, C, Si, Ge or As, so no metal's line was checked, and none was measured at a lone defect in a bulk crystal. They are of the same bond at a surface, at an interface or in a film, where its strain, screening and charge differ. Our shift was too large in 13 of the 14 where our defect was charged (mostly O–H), and too small in 15 of the 22 where it was neutral. On 6 shifts between two forms of a guest, mostly in heavily doped or implanted samples, r²SCAN's mean miss was 2.55 eV (89%), with every sign right. Most of that miss is from two shifts in SiO₂ between forms of opposite charge, which it made about 2.5 times too large.", "known_error": "In our tests in r²SCAN, a cell about twice as large moved 35 shifts at 16 charged defects by a mean 0.02 eV (1.5% of their mean size) and at most 0.08, and 12 shifts at 6 neutral ones by a mean 0.04 eV (6%) and at most 0.15, at a deep defect in silicon. A cutoff of 600 eV with harder PAW files for the light elements moved 20 shifts by a mean 0.01 eV (0.7%). Like atoms' core levels in the perfect cells differ by up to 0.04 eV, and mostly by under 0.01, so a shift of under 0.1 eV means little. Searching 61 defects again, with three times the random moves, found a lower state at 7 of their 183 stable charges (4%).", "notes": ["In our tests on a few gas molecules, the frozen core of this PAW file for Al put two Al 2p shifts a mean 0.15 eV (12%) off all-electron ΔSCF's in PySCF."], "lines": [{"line": "Al 2p", "atom": "Al1", "which": "the defect's own Al", "neighbours_in_r²SCAN": "3 O at 1.82 to 1.85 Å, 1 N at 1.86 Å and 1 La at 3.20 Å", "Bader_charge_in_r²SCAN_e": 2.42, "against": "the line of Al_La(0) in the same crystal", "shift_eV": {"r²SCAN": -0.55, "HSE06": -0.57, "PBEsol": -0.5}, "agreement_between_methods": "The three methods agree on the sign. They span 0.07 eV, or 13% of their mean size.", "parts_in_r²SCAN_eV": {"initial_state": -0.33, "screening": -0.22}, "alignment_and_images_included_in_r²SCAN_eV": -0.09, "reference_sites_in_r²SCAN": [{"neighbours": "4 O at 1.79 to 1.82 Å", "Bader_charge_e": 2.45}]}, {"line": "N 1s", "atom": "N2", "which": "the defect's own N", "neighbours_in_r²SCAN": "1 Al at 1.86 Å and 3 La at 2.42 to 2.51 Å", "Bader_charge_in_r²SCAN_e": -1.94, "against": "the line of N_O(-1) in the same crystal", "shift_eV": {"r²SCAN": 0.21, "HSE06": 0.24, "PBEsol": 0.17}, "agreement_between_methods": "The three methods agree on the sign. They span 0.07 eV, or 34% of their mean size.", "parts_in_r²SCAN_eV": {"initial_state": 0.05, "screening": 0.16}, "alignment_and_images_included_in_r²SCAN_eV": -0.14, "reference_sites_in_r²SCAN": [{"neighbours": "4 La at 2.33 to 2.39 Å and 3 O at 2.96 to 2.97 Å", "Bader_charge_e": -1.7}]}, {"line": "O 1s", "atom": "O3", "which": "the O whose bonds the defect changes most, or one of several such, which is on or near a site of its own, 1.8 Å from the nearest part of the defect", "neighbours_in_r²SCAN": "1 Al at 1.82 Å and 3 La at 2.52 to 2.61 Å", "Bader_charge_in_r²SCAN_e": -1.52, "against": "the line of O on the same kind of site in the perfect crystal", "shift_eV": {"r²SCAN": 0.18, "HSE06": 0.17, "PBEsol": 0.12}, "shift_from_the_mean_line_of_all_its_sites_eV": {"r²SCAN": 0.31, "HSE06": 0.3, "PBEsol": 0.25}, "agreement_between_methods": "The three methods agree on the sign. They span 0.06 eV, or 38% of their mean size.", "parts_in_r²SCAN_eV": {"initial_state": -0.08, "screening": 0.26}, "alignment_and_images_included_in_r²SCAN_eV": -0.23, "reference_sites_in_r²SCAN": [{"share": 0.33, "neighbours": "6 La at 2.73 Å", "Bader_charge_e": -1.44, "shift_from_the_mean_eV": -0.26}, {"is_this_atom's": true, "share": 0.67, "neighbours": "4 La at 2.37 to 2.45 Å", "Bader_charge_e": -1.36, "shift_from_the_mean_eV": 0.13}]}], "structure_in_r²SCAN": {"shape": "One Al lies 0.90 Å from a 7-fold site of La, with 3 O at 1.82 to 1.85 Å, 1 N at 1.86 Å and 1 La at 3.20 Å. One N lies 0.38 Å from a 4-fold site of O, with 1 Al at 1.86 Å, 3 La at 2.42 to 2.51 Å and 3 O at 2.82 to 3.07 Å. Those two atoms are 1.86 Å apart. The site of O that holds N is of kind 2 of 2, which has 4 La at 2.37 to 2.45 Å in the perfect crystal.", "largest_force_eV_per_Å": 0.03, "triplet_above_the_closed_shell_at_this_structure_and_k_point_eV": 3.54, "nearest_and_most_shifted_atoms": {"columns": "atom, x, y and z (Å from the defect's middle), Bader charge (e), and initial-state shift (eV; Al 2p, La 3d, N 1s and O 1s) from its own site in the perfect crystal, or for one of the defect's own atoms from its reference", "rows": ["Al1 0.800 -0.461 -0.111 +2.42 -0.33", "N2 -0.800 0.462 0.111 -1.94 +0.05", "O3 0.857 -2.267 0.104 -1.52 -0.08", "O4 2.393 0.393 0.110 -1.52 -0.06", "O5 0.860 -0.490 -1.955 -1.48 +0.05", "La6 -1.034 2.786 0.747 +2.04 -0.19", "La7 -2.930 -0.503 0.759 +2.04 -0.20", "La8 -1.166 0.663 -2.368 +2.02 -0.26", "O9 -3.087 -0.486 -1.679 -1.36 -0.07", "O10 -1.129 2.914 -1.707 -1.37 -0.07", "La11 0.833 -2.781 -2.456 +2.08 -0.09", "La12 2.843 0.659 -2.445 +2.08 -0.10", "O13 0.910 2.158 2.402 -1.41 -0.43", "O14 -3.007 1.724 2.264 -1.44 -0.08", "O15 -1.393 -1.869 2.420 -1.41 -0.43", "La16 -1.124 0.651 3.725 +2.10 +0.04", "O17 3.107 -1.798 2.376 -1.41 -0.41", "La18 0.850 4.096 3.804 +2.08 -0.38", "La19 -3.117 -2.785 3.814 +2.08 -0.41"]}, "references": {"Al_La(0)": "One Al lies 0.88 Å from a 7-fold site of La, with 4 O at 1.79 to 1.82 Å.", "N_O(-1)": "One N lies on a 4-fold site of O, with 4 La at 2.33 to 2.39 Å and 3 O at 2.96 to 2.97 Å. The site of O that holds N is of kind 2 of 2, which has 4 La at 2.37 to 2.45 Å in the perfect crystal."}, "primitive_cell_Å": ["3.9352 0.0000 0.0000", "-1.9676 3.4080 0.0000", "0.0000 0.0000 6.1270"], "supercell_matrix": [[2, 4, 0], [2, -2, 0], [-1, -2, -2]], "nearest_image_Å": 13.6}, "run_times": ["r²SCAN relaxation in VASP, with core levels and a triplet's single point, 3 runs (120 atoms): 2,129 to 3,384 s each on 16 vCPUs (AMD EPYC).", "r²SCAN relaxation of the perfect cell in VASP, with core levels (120 atoms): 1,021 s on 16 vCPUs (AMD EPYC).", "r²SCAN single point in VASP, and its Bader charges in critic2, 4 runs (120 atoms): 481 to 1,910 s each on 16 vCPUs (AMD EPYC).", "r²SCAN single points without a core hole and with each, in VASP, from a semilocal warm-up, 4 runs (120 atoms): 1,868 to 2,394 s each on 16 vCPUs (AMD EPYC).", "HSE06 single point without a core hole, in VASP, from a semilocal warm-up, 4 runs (120 atoms): 1,325 to 2,007 s each on 16 vCPUs (AMD EPYC, Intel Xeon).", "HSE06 single point with a core hole, in VASP, from a semilocal warm-up, 7 runs (120 atoms): 1,027 to 2,419 s each on 16 vCPUs (AMD EPYC, Intel Xeon).", "PBEsol single points without a core hole and with each, in VASP, from a semilocal warm-up, 4 runs (120 atoms): 328 to 1,007 s each on 16 vCPUs (AMD EPYC, Intel Xeon).", "PBEsol single point without a core hole, in VASP, from a semilocal warm-up (120 atoms): 292 s on 16 vCPUs (AMD EPYC)."]}